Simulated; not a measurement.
{"material": "amorphous SiO₂/largely crystalline HfO₂ with an oxide layer of Zr, at 10.9×10¹⁴ cations/cm²", "family": "thinner and thicker dipole layers between amorphous silica and largely crystalline hafnia", "design": {"dopant": "Zr", "codopant": null, "share": 50, "cations": 12}, "added_cations_1e14_per_cm2": {"Zr": 10.88}, "method": "Learned potentials made this structure. NEP89 quenched the two films, and PET-MAD relaxed them, and then, with every mass set to 25 u, melted the middle of the stack at 5000 K, held it at 3200 K for 4.5 ps, cooled it to 1400 K in 9 ps and then to 100 K, and relaxed it. r²SCAN at 500 eV (PAW, Γ point, dipole correction) then relaxed it for up to 12 steps, towards 0.12 eV/Å. Atoms tagged 0 stayed where the potentials put them, and those tagged 2 moved as one body. The undoped stacks' and crystalline oxides' values were calculated beforehand in the DFT code, with the same PAW files. A threshold shift is the vacuum step of a blank, which is the same stack with a layer of HfO₂, less this stack's. The blank's layer has as many cations as this one. What HSE06 adds to the blank is taken from a blank with eight. No cell was tested for whether bonds still join the silica to the hafnia.", "check_against_measurements": "At this dose the method failed its check. With La, Al and Y, mean shifts from the blank were 0.37 V off, where predicting no shift gives 0.29, though the three came out in the measured order. From the stack with no layer, which wasn't the check's zero, they were 0.20 V off. The measured values were interpolated or scaled from other doses, and the other elements and quantities are unchecked at this one. No measured shift was compared for Zr.", "limits": "There is no silicon channel, gate metal or fixed charge, and the layer was put at the interface by hand. The potentials have no explicit long-range electrostatics. PET-MAD's energies favour large dipoles more than r²SCAN's do, so it probably exaggerates differences between layers. The slab's free faces can set its gap. The melt's height is fixed by an assumed volume for each oxide, which the added thickness mostly repeats.", "note": "This is one small glass. Its step scatters from glass to glass by 0.6 to 1.2 V, depending on the layer, so only the mean of many is a prediction. A state's shares are as the DFT code divides it among the atoms, and another division would give other shares.", "zero_of_the_shifts": "The blank only adds HfO₂ to HfO₂, which should shift nothing, yet its vacuum step lies 0.41 ± 0.05 V from that of the stack with no layer, for an unknown cause. So the zero of these shifts is unsure by about that much, and those from the blank were mostly more negative than the measured ones. This layer's mean shift is negative from the blank and positive from the stack with no layer, so the calculation doesn't show which way it moves a threshold.", "threshold_shift_of_all_cells_V": {"mean": -0.118, "standard_error": 0.066, "cells": 128, "mean_from_the_stack_with_no_layer": 0.292}, "r2SCAN": {"vacuum_step_hafnia_less_silica_eV": -1.788, "slab_gap_eV": 4.256, "highest_filled_state_shares": {"Si": 0.0, "O": 0.95, "Hf": 0.04, "Zr": 0.0}, "lowest_empty_state_shares": {"Si": 0.0, "O": 0.37, "Hf": 0.28, "Zr": 0.35}, "threshold_shift_V": -0.774, "largest_force_left_eV_per_angstrom": 0.085, "dopants": {"Zr": {"effective_coordination_number": 5.12, "oxygen_bond_angstrom": 2.062, "share_of_its_oxygens_on_Si": 0.27, "share_of_its_oxygens_on_Hf": 0.67}}, "Si_O_Si_bridges": 41, "oxygens_on_one_Si": 14, "O_O_bonds": 0}, "structure_from_the_learned_potentials": {"cell_angstrom": [10.5, 10.5, 31.0], "elements": "Si O O O O O Si Si Si O O Si O O O O Si O Si O O Si Si O O O Si O O Si O O Si Si O Si O Si O O Si Si Si O O O O O Si O O O O O O O O O Si O O O Si O Si O Si O O O Si O Hf Hf Hf O O O O O O O O O O O O Hf Hf Hf O O Hf Hf Hf O Hf Hf O Hf Hf O O O O O Hf O O O Hf Hf O Hf O O O Hf O Hf O O O O O O O O Hf O O O O O O Hf Hf Hf O Hf O O O O O O O O Zr Zr O O O Zr Zr Zr O O Zr O O Zr O O O O Zr O O O O Zr O O Zr Zr Zr O O O", "tags": "111000101110100101011000000101000111100011001001010100101011011010010101222211222112211111121122212121211122111121112212211112222212212122211122111111111111111111111111111111111111", "positions_angstrom": [[10.466, 7.327, 12.005], [8.968, 5.006, 10.075], [4.792, 9.978, 10.318], [1.648, 9.165, 5.842], [3.771, 7.743, 5.465], [7.476, 1.032, 6.106], [0.007, 2.579, 12.423], [8.667, 5.42, 8.519], [8.323, 4.063, 11.233], [0.487, 8.856, 12.299], [6.805, 3.72, 10.8], [5.131, 8.196, 6.252], [2.734, 1.114, 17.802], [7.151, 5.95, 8.399], [3.136, 3.356, 7.408], [6.7, 7.123, 11.972], [9.757, 3.975, 6.496], [7.884, 5.722, 15.28], [4.71, 3.02, 7.38], [4.635, 2.386, 11.481], [1.843, 4.406, 9.53], [0.182, 9.459, 6.458], [2.316, 7.725, 6.161], [6.136, 0.165, 8.128], [9.752, 8.157, 6.121], [8.655, 4.036, 7.685], [6.038, 0.501, 6.568], [2.351, 10.067, 11.027], [9.465, 2.635, 5.691], [1.732, 4.948, 11.054], [4.958, 1.707, 6.442], [1.26, 6.576, 5.742], [10.224, 6.617, 6.306], [3.659, 9.093, 11.016], [0.656, 1.095, 12.527], [5.8, 2.502, 10.372], [10.222, 6.601, 13.437], [5.891, 5.716, 7.41], [1.317, 1.88, 8.709], [0.708, 3.971, 7.213], [6.237, 10.274, 9.68], [1.736, 6.693, 16.053], [0.189, 0.71, 8.868], [9.818, 6.382, 7.878], [7.975, 9.408, 12.41], [0.458, 9.828, 8.034], [9.933, 0.17, 5.743], [6.719, 1.163, 10.372], [9.016, 1.282, 6.459], [1.03, 3.741, 11.936], [6.062, 6.858, 6.236], [10.395, 0.192, 10.348], [9.345, 1.273, 8.08], [4.539, 5.926, 8.301], [3.521, 7.733, 10.112], [2.402, 7.455, 7.771], [9.141, 7.521, 11.084], [9.585, 5.311, 5.568], [0.851, 10.268, 11.588], [3.167, 5.04, 11.759], [4.741, 8.423, 7.822], [5.334, 4.45, 13.654], [7.818, 9.679, 13.975], [5.104, 2.772, 8.924], [7.703, 8.227, 11.334], [5.697, 9.625, 5.745], [1.774, 3.389, 8.278], [0.968, 6.37, 11.154], [5.662, 4.224, 6.81], [0.454, 7.586, 16.55], [3.788, 7.325, 8.578], [7.192, 8.994, 9.991], [4.431, 4.51, 25.096], [7.931, 9.763, 25.114], [6.18, 1.846, 23.999], [7.931, 0.731, 23.721], [1.169, 6.705, 19.607], [6.274, 9.516, 21.056], [6.182, 8.468, 25.483], [4.432, 3.257, 23.511], [7.934, 8.512, 23.528], [3.806, 10.308, 15.225], [2.484, 3.975, 18.151], [6.178, 5.658, 25.528], [6.177, 0.412, 25.535], [9.766, 7.259, 21.907], [6.151, 1.99, 21.797], [4.302, 2.774, 18.028], [4.431, 8.284, 21.372], [6.96, 7.659, 16.429], [4.656, 4.528, 19.489], [4.431, 0.73, 23.714], [9.673, 5.041, 14.526], [0.888, 6.106, 21.497], [4.43, 9.764, 25.111], [0.93, 0.731, 23.714], [0.93, 4.512, 25.101], [7.843, 3.142, 21.265], [4.433, 8.51, 23.527], [8.008, 8.368, 21.398], [7.929, 4.51, 25.099], [9.221, 2.714, 11.433], [2.681, 0.414, 25.532], [5.594, 0.991, 18.124], [9.166, 3.782, 16.308], [2.725, 7.227, 21.893], [2.682, 7.1, 24.008], [9.677, 3.218, 25.474], [9.566, 2.031, 21.835], [0.982, 0.842, 20.257], [4.265, 3.487, 21.386], [3.024, 5.768, 19.119], [9.684, 8.47, 25.484], [6.311, 5.853, 20.07], [7.789, 1.519, 19.872], [5.76, 9.117, 16.74], [7.931, 5.986, 23.716], [9.68, 1.849, 24.003], [9.352, 0.526, 17.245], [9.682, 7.101, 24.009], [2.682, 5.659, 25.529], [5.7, 7.18, 14.796], [6.207, 7.157, 21.82], [10.375, 2.784, 19.143], [3.78, 9.784, 20.228], [2.682, 3.219, 25.466], [0.926, 3.258, 23.517], [9.682, 0.414, 25.535], [2.681, 1.847, 23.997], [7.93, 3.258, 23.514], [4.295, 2.062, 19.98], [9.68, 5.659, 25.529], [0.932, 5.983, 23.715], [1.023, 10.33, 15.464], [0.931, 8.509, 23.527], [9.821, 7.448, 18.744], [0.931, 9.765, 25.11], [6.181, 7.101, 24.007], [6.18, 3.216, 25.468], [2.192, 10.329, 19.124], [2.68, 2.219, 21.942], [0.561, 9.365, 18.446], [4.432, 5.983, 23.71], [2.681, 8.471, 25.481], [2.616, 2.482, 14.008], [8.596, 8.338, 17.48], [9.051, 0.151, 14.438], [6.295, 10.067, 14.306], [0.493, 3.927, 17.588], [0.849, 2.826, 21.206], [10.216, 4.538, 21.295], [5.972, 3.632, 17.366], [7.64, 4.28, 19.547], [9.626, 0.684, 19.265], [4.206, 8.545, 14.46], [5.867, 0.726, 20.092], [6.163, 4.493, 21.578], [9.085, 9.473, 20.185], [2.393, 1.328, 15.616], [0.746, 2.396, 16.348], [3.99, 8.672, 12.532], [9.254, 1.815, 15.601], [8.074, 7.016, 19.92], [0.942, 5.27, 15.667], [8.307, 4.8, 12.721], [8.296, 8.431, 14.952], [10.009, 9.321, 16.115], [6.618, 6.256, 17.858], [9.688, 5.574, 18.059], [2.615, 7.402, 14.901], [9.99, 3.045, 13.918], [5.672, 0.618, 16.071], [4.288, 2.16, 16.087], [4.543, 7.027, 19.788], [6.627, 5.857, 13.54], [3.804, 3.51, 12.85], [7.631, 4.546, 17.494], [2.735, 6.493, 17.316], [7.31, 1.754, 15.743], [2.428, 4.617, 20.957]]}, "structure_after_r2SCAN": {"cell_angstrom": [10.5, 10.5, 31.0], "elements": "Si O O O O O Si Si Si O O Si O O O O Si O Si O O Si Si O O O Si O O Si O O Si Si O Si O Si O O Si Si Si O O O O O Si O O O O O O O O O Si O O O Si O Si O Si O O O Si O Hf Hf Hf O O O O O O O O O O O O Hf Hf Hf O O Hf Hf Hf O Hf Hf O Hf Hf O O O O O Hf O O O Hf Hf O Hf O O O Hf O Hf O O O O O O O O Hf O O O O O O Hf Hf Hf O Hf O O O O O O O O Zr Zr O O O Zr Zr Zr O O Zr O O Zr O O O O Zr O O O O Zr O O Zr Zr Zr O O O", "tags": "111000101110100101011000000101000111100011001001010100101011011010010101222211222112211111121122212121211122111121112212211112222212212122211122111111111111111111111111111111111111", "positions_angstrom": [[10.529, 7.442, 11.943], [8.99, 5.056, 10.077], [4.818, 10.036, 10.299], [1.648, 9.165, 5.842], [3.771, 7.743, 5.465], [7.476, 1.032, 6.106], [0.06, 2.695, 12.4], [8.667, 5.42, 8.519], [8.339, 4.123, 11.237], [0.543, 8.96, 12.296], [6.83, 3.772, 10.782], [5.131, 8.196, 6.252], [2.832, 1.338, 17.73], [7.151, 5.95, 8.399], [3.136, 3.356, 7.408], [6.777, 7.263, 11.957], [9.757, 3.975, 6.496], [7.97, 5.925, 15.234], [4.71, 3.02, 7.38], [4.678, 2.462, 11.497], [1.849, 4.43, 9.508], [0.182, 9.459, 6.458], [2.316, 7.725, 6.161], [6.136, 0.165, 8.128], [9.752, 8.157, 6.121], [8.655, 4.036, 7.685], [6.038, 0.501, 6.568], [2.372, 10.131, 10.96], [9.465, 2.635, 5.691], [1.762, 5.047, 11.0], [4.958, 1.707, 6.442], [1.26, 6.576, 5.742], [10.224, 6.617, 6.306], [3.678, 9.153, 10.978], [0.75, 1.226, 12.462], [5.826, 2.549, 10.366], [10.27, 6.717, 13.367], [5.891, 5.716, 7.41], [1.317, 1.88, 8.709], [0.708, 3.971, 7.213], [6.263, 10.327, 9.675], [1.79, 6.925, 15.986], [0.189, 0.71, 8.868], [9.818, 6.382, 7.878], [8.056, 9.557, 12.348], [0.458, 9.828, 8.034], [9.933, 0.17, 5.743], [6.746, 1.214, 10.368], [9.016, 1.282, 6.459], [1.019, 3.903, 11.912], [6.062, 6.858, 6.236], [10.385, 0.225, 10.353], [9.345, 1.273, 8.08], [4.539, 5.926, 8.301], [3.539, 7.776, 10.106], [2.402, 7.455, 7.771], [9.208, 7.641, 11.027], [9.585, 5.311, 5.568], [0.894, 10.362, 11.564], [3.213, 5.135, 11.672], [4.741, 8.423, 7.822], [5.377, 4.635, 13.634], [7.878, 9.892, 13.897], [5.104, 2.772, 8.924], [7.781, 8.351, 11.3], [5.697, 9.625, 5.745], [1.774, 3.389, 8.278], [1.026, 6.485, 11.085], [5.662, 4.224, 6.81], [0.52, 7.826, 16.495], [3.788, 7.325, 8.578], [7.238, 9.062, 9.951], [4.541, 4.785, 25.001], [8.041, 10.037, 25.019], [6.291, 2.12, 23.904], [8.041, 1.005, 23.627], [1.249, 6.948, 19.514], [6.354, 9.782, 20.965], [6.292, 8.743, 25.388], [4.542, 3.532, 23.416], [8.045, 8.786, 23.434], [3.854, 10.549, 15.137], [2.587, 4.227, 18.08], [6.289, 5.932, 25.434], [6.288, 0.686, 25.44], [9.868, 7.535, 21.809], [6.256, 2.262, 21.709], [4.398, 3.039, 17.939], [4.532, 8.559, 21.271], [7.011, 7.911, 16.371], [4.752, 4.802, 19.417], [4.541, 1.004, 23.619], [9.732, 5.183, 14.468], [0.984, 6.379, 21.416], [4.54, 10.039, 25.016], [1.04, 1.006, 23.62], [1.041, 4.786, 25.007], [7.95, 3.428, 21.168], [4.543, 8.784, 23.433], [8.098, 8.631, 21.313], [8.039, 4.784, 25.005], [9.245, 2.778, 11.444], [2.791, 0.689, 25.437], [5.68, 1.23, 18.021], [9.249, 3.987, 16.259], [2.829, 7.489, 21.797], [2.792, 7.374, 23.914], [9.787, 3.493, 25.38], [9.672, 2.29, 21.737], [1.097, 1.126, 20.162], [4.383, 3.749, 21.294], [3.119, 6.033, 19.052], [9.794, 8.745, 25.39], [6.403, 6.124, 19.977], [7.879, 1.824, 19.774], [5.772, 9.342, 16.635], [8.041, 6.26, 23.621], [9.79, 2.123, 23.908], [9.408, 0.755, 17.212], [9.792, 7.376, 23.915], [2.793, 5.933, 25.434], [5.767, 7.378, 14.755], [6.303, 7.426, 21.727], [10.467, 3.072, 19.089], [3.861, 10.058, 20.152], [2.792, 3.493, 25.372], [1.036, 3.532, 23.422], [9.792, 0.688, 25.441], [2.791, 2.122, 23.903], [8.04, 3.533, 23.419], [4.424, 2.335, 19.886], [9.791, 5.933, 25.434], [1.042, 6.257, 23.62], [1.041, 10.592, 15.421], [1.041, 8.783, 23.433], [9.906, 7.668, 18.651], [1.041, 10.04, 25.015], [6.292, 7.375, 23.913], [6.29, 3.491, 25.374], [2.27, 10.566, 19.045], [2.796, 2.495, 21.848], [0.627, 9.612, 18.396], [4.542, 6.258, 23.616], [2.791, 8.745, 25.387], [2.615, 2.707, 13.953], [8.655, 8.585, 17.422], [9.097, 0.379, 14.361], [6.354, 10.288, 14.213], [0.595, 4.176, 17.523], [0.957, 3.105, 21.125], [10.306, 4.811, 21.241], [6.059, 3.891, 17.29], [7.735, 4.559, 19.46], [9.714, 0.966, 19.226], [4.279, 8.76, 14.427], [5.978, 0.993, 19.994], [6.274, 4.769, 21.501], [9.137, 9.803, 20.156], [2.449, 1.556, 15.562], [0.824, 2.63, 16.316], [4.027, 8.784, 12.504], [9.312, 2.01, 15.573], [8.17, 7.29, 19.832], [1.004, 5.499, 15.61], [8.332, 4.89, 12.709], [8.348, 8.656, 14.894], [10.051, 9.544, 16.057], [6.686, 6.514, 17.789], [9.758, 5.813, 17.964], [2.667, 7.639, 14.841], [10.069, 3.18, 13.894], [5.724, 0.864, 15.981], [4.356, 2.417, 15.994], [4.631, 7.306, 19.693], [6.686, 6.024, 13.523], [3.879, 3.664, 12.818], [7.717, 4.81, 17.407], [2.797, 6.731, 17.243], [7.366, 1.988, 15.663], [2.521, 4.884, 20.87]]}, "run_times": ["melt and quench of 2 cells with the learned potential PET-MAD, 64 runs (180 atoms): 3,702 to 5,894 s each on 4 vCPUs (AMD EPYC, Intel Xeon).", "r²SCAN relaxation, 128 runs (180 atoms): 91 to 1,520 s each on 16 vCPUs (AMD EPYC, Intel Xeon).", "HSE06 single point, 4 runs (180 atoms): 464 to 622 s each on 16 vCPUs (AMD EPYC)."]}